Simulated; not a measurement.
{"formula": "Cu2InAlSe4", "space_group": "I-42m", "property": "point defect", "of": {"defect": "Cu on In's site"}, "method": {"name": "HSE06 supercell at one k-point, with the atoms held where r²SCAN left them after a search in PBEsol, and corrected for its size", "program": "VASP 6.6.1, with our DFT code for the band gap and the permittivities, and pydefect 0.10.1 for the correction"}, "notes": ["Charges from +2 to −4 were calculated, in a supercell of 48 atoms whose images lie 10.6 Å apart. There, at one mean-value k-point, away from Γ, VASP relaxed 23 defect structures with PBEsol, and then, with r²SCAN, the best at each charge that the defect held. A relaxation stops, often at its first step in the second functional, once it is predicted to gain under 4 meV more in the first or 8 meV in the second, and that gain is counted. One that runs out of steps may have up to 50 meV left. The size correction (after Kumagai and Oba) uses a static permittivity of 9.9 to 10.8 by axis, from our DFT code's perturbation theory with r²SCAN. That functional gives this crystal a direct gap of only 0.43 eV, so the permittivity is a rough one, from a coarse k-mesh that avoids the points of high symmetry.", "VASP then ran HSE06 on four of the defect's structures and on the perfect cell, with the atoms held. Those are the states that were stable in r²SCAN or might become so, with any other spin that lay lowest in PBEsol but that neither of the two could hold, and the hybrid hasn't tested any other charge. The valence-band top is the perfect cell's highest level, moved by r²SCAN's step from its k-point to the true top, and the gap of 1.2 eV is HSE06's by our DFT code.", "Where Cu has a partly filled d or f shell, its levels are less sure, since its structures and spins come from semilocal functionals, and a hybrid too can misplace such a shell.", "Each charge's spin was chosen at a k-point that splits degenerate levels, and in PBEsol unless another came close there, so a higher one may be the true one. Only the nearest neighbours are listed, so longer bonds may be left out.", "The remaining notes are on the crystal's structure and ground state.", "r²SCAN puts Cu's and Ag's filled d levels too high, so such a compound's gap is typically 0.6 to 1.1 eV too narrow, and can close."], "caution": "Some of these results are doubtful; see the notes after them.", "values": {"host_band_gap_eV": 1.18, "stable_charges": null, "transition_levels": [{"charges": "0/-1", "above_valence_band_eV": null, "below_conduction_band_eV": null}, {"charges": "-1/-2", "above_valence_band_eV": null, "below_conduction_band_eV": null}]}, "structure": {"cell": {"a": 5.694, "c": 11.354}, "sites": [["Cu", "4d", 0, 0.5, 0.25], ["In", "2a", 0, 0, 0], ["Al", "2b", 0, 0, 0.5], ["Se", "8i", 0.2341, 0.2341, 0.3673]], "relaxed_in": "r²SCAN", "starting_structure": "a calculated one from the Alexandria database"}, "ground_state": {"method": "r²SCAN", "program": "our DFT code", "energy_above_hull_meV_per_atom": 5, "magnetic_order": "none"}, "notes_on_the_results": {"notes": ["The study in r²SCAN has these doubts. A separate search, for the crystal's doping limits, found this defect lower, with a formation energy at the valence-band top of 0.89 eV at a charge of −1. So which charges are stable isn't settled, nor is any level or energy that this undercuts. The hybrid ran only on its structures, so a level beside a charge of 0, −1 and −2 isn't settled here either.", "A carrier is widely spread in the hybrid. In so small a cell its exchange with itself and the size correction then make its level too deep, so that isn't settled. In our tests such acceptors came out 0.15 to 0.35 eV deeper than measured.", "As the Fermi level rises through the gap, the defect's charge seems to go from 0 to −1, then −2. (0/−1) isn't settled, and came out 0.37 eV above the valence-band top and 0.81 eV below the conduction-band bottom. (−1/−2) isn't settled, and came out 0.83 eV above the valence-band top and 0.35 eV below the conduction-band bottom. No positive state was found to be stable in the gap (though the crossing (+1/0) lies only 0.11 eV inside the valence band).", "Counting from the valence-band top, the study from r²SCAN's energies, in the same gap, has (0/−2) at 0.69 eV. Not all of that study's levels are settled.", "At a charge of −2, it has 4 Se at 2.45 Å, where In had 4 Se at 2.62 Å. At a charge of −1, with one unpaired electron and 32% of the atoms' spin on one Cu and one Se, it has 4 Se at 2.43 to 2.46 Å, where In had 4 Se at 2.62 Å. At a charge of 0, with two unpaired electrons, it has 4 Se at 2.44 Å, where In had 4 Se at 2.62 Å.", "At a charge of 0 a carrier has a wide orbital, which in so small a cell gains up to 0.12 eV too much by exchange with itself, so it may be bound that much less.", "Another form of this crystal is 1 meV per atom lower, so this one may be unstable to a distortion that this supercell can't hold."], "on_the_method": {"known_error": "This sort of defect wasn't checked systematically, but donors' levels deeper than 0.1 eV were 0.3 eV from measured ones on average, and anion vacancies' 0.5 eV."}}, "run_times": {"this_property": ["Our DFT code, r²SCAN single point (8 atoms, 75 k-points): 9 s on 4 vCPUs (Intel Xeon).", "Our DFT code, HSE06 single point with band energies (8 atoms, 75 k-points, bands at 1 k-point): 45 s on 16 vCPUs (Intel Xeon).", "Our DFT code, r²SCAN single point with band energies (8 atoms, 5×5×5 k-mesh, bands at 4 k-points): 9 s on 4 vCPUs (Intel Xeon).", "Our DFT code, r²SCAN DFPT permittivity and Born charges with their ground state (8 atoms, 75 k-points): 17 min on 4 vCPUs (Intel Xeon).", "Our DFT code, r²SCAN DFPT Γ-point phonons with their ground state (8 atoms, 75 k-points): 16 min on 16 vCPUs (Intel Xeon).", "pydefect, finite-size charge corrections, 27 runs: 2 to 4 s each on 4 vCPUs, summing to 70 s.", "Its runs, timed or not, include those on the perfect crystal, and the semilocal search for the defect's structures."]}}